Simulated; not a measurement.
{"formula": "ZrCuGe", "space_group": "Pnma", "property": "surface energy and work function", "of": {"face": "(0 0 1)", "termination": "Cu, with Ge at 0.15 Å beneath it as cut"}, "method": {"name": "r²SCAN on a slab", "program": "dft", "known_error": "In our r²SCAN tests, work functions were 0.2 eV too low on average and up to 0.7 (37 faces of 16 crystals), and five elements' mean surface energies within 21% of measurement; compounds' are untested."}, "notes": ["The surface stress is rough: in our test on one face of a metal, it went from 0.8 to 1.9 N/m with the mesh and the thickness.", "The slab is bare and stoichiometric. A learned potential (PET-OMat) chose its cut and starting positions, from which r²SCAN relaxed it. A reconstruction may have been missed, and no other thickness was tried."], "values": {"surface_energy_J_per_m2": 1.82, "work_function_eV": 4.51, "tensile_surface_stress_averaged_over_directions_N_per_m": 1.9, "outer_atoms_move_out_from_slab_middle_A": {"Cu": -0.07}}, "structure": {"cell": {"a": 6.56, "b": 4, "c": 7.367}, "sites": [["Zr", "4c", 0.0086, 0.25, 0.1973], ["Cu", "4c", 0.1734, 0.25, 0.5783], ["Ge", "4c", 0.2784, 0.25, 0.9013]], "relaxed_in": "r²SCAN", "starting_structure": "a calculated one from the Materials Project", "slab": {"atoms": 24, "thickness_A": 14.7, "surface_cell": {"a": 4.0, "b": 6.56, "gamma": 90.0}}}, "ground_state": {"method": "r²SCAN", "program": "dft", "energy_above_hull_meV_per_atom": 5, "magnetic_order": "none"}, "notes_on_the_results": {"notes": ["The cut breaks 15.2 Cu–Ge (2.41 Å), 15.2 Zr–Cu (2.99 to 3.01 Å), 7.6 Zr–Ge (2.81 Å) and 7.6 Zr–Zr (3.53 Å) bonds per nm², for the two new faces together.", "The remaining notes are on the crystal's structure and ground state.", "The crystal lies 5 meV per atom above another structure of this formula, one built by analogy with a form of HfCuGe, in space group I4/mmm."]}, "run_times": {"this_property": ["The learned potential PET-OMat, first guess at the structure, which DFT may not use (12 atoms): 10 s on 4 vCPUs (AMD EPYC).", "The learned potential PET-OMat, screening and relaxations of candidate slabs, 3 runs (at most 112 atoms): from 46 s (1 face) to 3.7 min (13 faces) on 16 vCPUs, summing to 5.7 min.", "r²SCAN relaxation in a fixed cell (60 atoms, 20 k-points, cell with vacuum, 6 steps): 1.8 min on 16 vCPUs (AMD EPYC).", "r²SCAN single point (60 atoms, 48 k-points, cell with vacuum): 6 s on one H100 GPU.", "r²SCAN single point (12 atoms, 1,248 k-points): 70 s on 4 vCPUs (Intel Xeon 6975P-C).", "r²SCAN relaxation in a fixed cell, 2 runs (24 atoms, cell with vacuum, 5 steps): 24 s (60 k-points) and 39 s (50 k-points) on 16 vCPUs.", "r²SCAN single point, 4 runs: from 12 s (12 atoms, 1,134 k-points) to 70 s (24 atoms, 112 k-points, cell with vacuum) on 16 vCPUs, summing to 3.0 min.", "Together these used 3.1 vCPU-hours and 6 s of an H100.", "These runs were for 3 cuts of its faces together."]}}